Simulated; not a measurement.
{"series": "the O 1s line of O that is bonded to two Ge and one Al at an interface, from that of the amorphous Al₂O₃ there, by the stack", "what_changes": "the stack, and the atom's own place and strain", "about": "These values are gathered from the members' own records, and the series may have further members that aren't given here. A pair of members is compared in the methods that have both. The methods disagree on it if two put it in opposite orders, each by more than any stated margin, and it's otherwise too close to tell if one is within that margin. Signs are counted likewise. A percentage is null where the mean size is within the margin. Agreement between methods doesn't show that they're right.", "quantities": [{"quantity": "its shift, in eV", "methods_and_checks": ["XPS binding energies by ΔSCF in VASP 6.6.1, with plane waves to 420 eV and PAW potentials, in the screened hybrid HSE06, the meta-GGA r²SCAN and the GGA PBEsol, each self-consistent. A binding energy is the total energy with one core electron taken from one atom, less the ground state's, with the atoms held. The valence electrons relax about the hole. The hole is spherical and has no spin, and the other core electrons are frozen, so there are no multiplets, spin–orbit splittings, satellites or widths. The structures were relaxed beforehand in our DFT code's HSE06. The runs have the one k-point (¼, ¼, ¼). The electron leaves the cell, and the hole's periodic images are removed by this study's own solution of Komsa and Pasquarello's model, with the layers' calculated optical permittivities. That leaves a lone hole at its nearest interface, with the thick layer on each side going on for ever, and with any layer of under 8.5 Å between them as it is. No layer has free carriers. Each binding energy is calculated as a difference from the same line in a gas, and put on an absolute scale by the measured O 1s at 539.9 eV in H₂O (as given in Huang, J. Chem. Theory Comput., 20, 7990, 2024). A shift uses no measured value. The valence edge of Ge is its bulk's, at the layer's middle in the clean stack, in each functional's own bands, and a crystal's includes spin–orbit coupling. Its distance from this cell's last filled level is our DFT code's, with r²SCAN's for PBEsol. A measurement from the Fermi level is higher by that level's height over the edge. Against measurements, this study's HSE06 values (r²SCAN's at metals) were off on average by 0.32 eV (28.4%) in 55 shifts of atoms at interfaces or defects (with the right sign in 50 of the 51 of 0.3 eV or more), 0.33 eV (12.1%) in 16 shifts between layers (with the right sign in 16 of the 16 of 0.3 eV or more) and 0.42 eV (42% of a typical shift of 1 eV) in 38 lines counted from another element's or from a metal's Fermi level. Our marks are 25% with nine right signs in ten for each of the first two groups, and 0.5 eV for the third. By those, the first misses. Without GeO₂'s values, whose miss led us to change Ge's PAW file, the first group was 0.29 eV (26.6%) off, and the first misses. 49 more measured values have no calculated one. A measured peak's assignment to a bonding is itself often inferred, and some were measured on another shell, as Ga's and Ge's 3d. Of the shifts in the first two groups, O's 12 were 0.50 eV (32.1%) off. As a test of the frozen core, HSE06's shifts between gas molecules were set against all-electron ΔSCF in PySCF: O 1s was, on average over 15 shifts, 0.02 eV (1%) off. Each value is one atom's, in one small model, and atoms of one bonding differ by a few tenths of an eV in a glass. The core is frozen but for the hole."], "members": [{"member": "O108 in a stack of Al₂O₃ on Ge(001), 0.5 Å into the amorphous Al₂O₃ from interface 2", "HSE06": 0.68, "r²SCAN": 0.57, "PBEsol": 0.49}, {"member": "O98 in a stack of Al₂O₃ on Ge(001), at interface 1", "HSE06": 0.06, "r²SCAN": -0.03, "PBEsol": -0.02}], "agreement": {"margin": 0.1, "all methods": {"on_each_member's_sign": {"agree": 1, "disagree": 0, "too_close_to_tell": 1}, "on_each_pair's_order": {"agree": 1, "disagree": 0}}, "r²SCAN against HSE06": {"on_each_member's_sign": {"agree": 1, "disagree": 0, "too_close_to_tell": 1}, "on_each_pair's_order": {"agree": 1, "disagree": 0}, "mean_difference": -0.1, "mean_absolute_difference_as_percent_of_the_mean_size": 27.0, "mean_absolute_difference_in_changes_between_members_as_percent_of_their_mean_size": 3.2}, "PBEsol against HSE06": {"on_each_member's_sign": {"agree": 1, "disagree": 0, "too_close_to_tell": 1}, "on_each_pair's_order": {"agree": 1, "disagree": 0}, "mean_difference": -0.135, "mean_absolute_difference_as_percent_of_the_mean_size": 36.5, "mean_absolute_difference_in_changes_between_members_as_percent_of_their_mean_size": 17.7}}}]}